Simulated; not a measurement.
{"formula": "CsGaSe2", "space_group": "C2/c", "property": "electric field gradients and quadrupole couplings", "method": {"name": "r²SCAN+rVV10", "program": "dft", "known_error": "In our tests on 74 crystals, 83 quadrupole couplings of various elements lay typically 10% from the measured ones, and within 25% four times in five, though small ones can be far off."}, "notes": ["The gradients are for atoms at rest. Vzz is the tensor's principal value of largest size. A coupling is the size of eQVzz/h, for the isotope's tabulated quadrupole moment Q (Stone, IAEA, INDC(NDS)-0833, 2021). A site's number counts its element's sites in the structure's order.", "The remaining notes are on the crystal's structure and ground state.", "The gap in r²SCAN+rVV10 is typically 20 to 30% too narrow, by our tests."], "caution": "Some of these results are doubtful; see the notes after them.", "structure": {"cell": {"a": 11.02, "b": 11.02, "c": 16.82, "beta": 99.47}, "sites": [["Cs", "8f", 0.0378, 0.1875, 0.3992], ["Cs", "8f", 0.2133, 0.438, 0.1033], ["Ga", "8f", 0.1037, 0.1889, 0.6714], ["Ga", "8f", 0.143, 0.4356, 0.8286], ["Se", "4e", 0, 0.4301, 0.25], ["Se", "4e", 0, 0.9453, 0.25], ["Se", "8f", 0.0422, 0.3124, 0.9186], ["Se", "8f", 0.2085, 0.0624, 0.5843], ["Se", "8f", 0.2424, 0.1879, 0.2498]], "relaxed_in": "r²SCAN+rVV10", "starting_structure": "a calculated one from the Materials Cloud three-dimensional crystals database, as copied in the data set Massive Atomic Diversity"}, "values": {"sites": {"Cs1": {"Vzz_1e21_V_per_m2": 8.36, "asymmetry": 0.27, "isotope": "133Cs", "quadrupole_coupling_size_MHz": 0.694, "highest_NQR_line_MHz": 0.147}, "Cs2": {"Vzz_1e21_V_per_m2": 9.04, "asymmetry": 0.2, "isotope": "133Cs", "quadrupole_coupling_size_MHz": 0.75, "highest_NQR_line_MHz": 0.16}, "Ga1": {"Vzz_1e21_V_per_m2": 2.05, "asymmetry": 0.98, "isotope": "69Ga", "quadrupole_coupling_size_MHz": 8.5, "highest_NQR_line_MHz": 4.88}, "Ga2": {"Vzz_1e21_V_per_m2": 2.09, "asymmetry": 1.0, "isotope": "69Ga", "quadrupole_coupling_size_MHz": 8.65, "highest_NQR_line_MHz": 4.99}, "Se1": {"Vzz_1e21_V_per_m2": -24.9, "asymmetry": 0.53}, "Se2": {"Vzz_1e21_V_per_m2": -24.9, "asymmetry": 0.53}, "Se3": {"Vzz_1e21_V_per_m2": -24.7, "asymmetry": 0.63}, "Se4": {"Vzz_1e21_V_per_m2": -23.3, "asymmetry": 0.81}, "Se5": {"Vzz_1e21_V_per_m2": -24.9, "asymmetry": 0.53}}}, "ground_state": {"method": "r²SCAN+rVV10", "program": "dft", "energy_above_hull_meV_per_atom": 0, "magnetic_order": "none"}, "notes_on_the_results": {"notes": ["By Löwdin's projections, Ga1's p orbital along the axis of Vzz holds 0.56 electrons, and the two across it 0.60 each on average; Ga2's p orbital along the axis of Vzz holds 0.56 electrons, and the two across it 0.59 each on average. These counts move charge from anions to cations, so they compare only between sites with like neighbours, and to about 0.03 electron. In our tests an imbalance of under 0.2 electron followed the gradient poorly.", "Where the asymmetry is near 1, Vzz's sign and axis say little."]}, "run_times": {"this_property": ["r²SCAN+rVV10 single point with electric field gradients (32 atoms, 48 k-points): 31 s on 16 vCPUs (AMD EPYC).", "r²SCAN+rVV10 single point (32 atoms, 48 k-points): 57 s on 16 vCPUs (AMD EPYC).", "Together these used 23 vCPU-minutes."]}}